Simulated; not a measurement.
{"formula": "Rb2CeCuCl8", "space_group": "P-1", "property": "refractive index and optical absorption", "method": {"name": "r²SCAN+rVV10 by independent particles, moved to HSE06's gap, without excitons, local fields, phonons or spin–orbit coupling", "program": "dft", "known_error": "We have no test on magnets, and in our tests on 54 other crystals with direct gaps over 1.2 eV, it missed the refractive index measured below the gap by 3% on average."}, "notes": ["The onsets share the error of HSE06's gap. In our tests on 44 magnetic insulators of 3d metals, HSE06 missed the measured gap, mostly an edge of absorption, by 0.7 eV on average, and was usually too wide.", "The remaining notes are on the crystal's structure and ground state.", "r²SCAN binds monovalent Cu in halides too weakly against divalent Cu and the metal, by 0.3 to 0.5 eV for each Cu atom in our tests against measurement. So it makes the real CuCl, CuBr and CuI unstable, and halides with less Cu too stable.", "Without a U, the gap in r²SCAN+rVV10 of a compound with moments on an open d shell can be several times too narrow.", "r²SCAN+rVV10 can choose the wrong magnetic order, or give one to a crystal that really has none."], "caution": "Some of these results are doubtful; see the notes after them.", "values": {"refractive_index_at_long_wavelengths": 1.78, "electronic_permittivity": 3.17, "refractive_index_at_589_nm": 1.87, "refractive_index_at_589_nm_by_polarisation": {"at 18° from a": 1.76, "at 35° from b": 1.88, "nearly perpendicular to the ab plane": 1.96}, "birefringence_at_long_wavelengths": 0.132, "birefringence_at_589_nm": 0.196, "abbe_number": null, "onset_of_direct_absorption_at_1_per_μm_eV": 2.65, "onset_above_band_gap_eV": 0.12, "onset_of_direct_absorption_at_10_per_μm_eV": 2.7, "direct_absorption_at_589_nm_per_μm": 0, "efficiency_of_an_ideal_solar_cell_0.5_μm_thick_by_direct_absorption_percent": 9.8}, "structure": {"cell": {"a": 6.741, "b": 7.431, "c": 8.057, "alpha": 75.61, "beta": 72.07, "gamma": 73.43}, "sites": [["Rb", "2i", 0.3922, 0.3613, 0.3245], ["Ce", "1a", 0, 0, 0], ["Cu", "1b", 0, 0, 0.5], ["Cl", "2i", 0.1408, 0.6909, 0.5541], ["Cl", "2i", 0.2344, 0.0263, 0.2069], ["Cl", "2i", 0.1853, 0.6413, 0.015], ["Cl", "2i", 0.2794, 0.0767, 0.6999]], "relaxed_in": "r²SCAN+rVV10", "starting_structure": "a calculated one from the Alexandria database"}, "ground_state": {"method": "r²SCAN+rVV10", "program": "dft", "energy_above_hull_meV_per_atom": 61, "magnetic_order": "antiferromagnetic"}, "notes_on_the_results": {"notes": ["Every transition is moved up by 1.48 eV, which makes the least direct gap 2.53 eV, as in HSE06. That is also its band gap.", "The transition across r²SCAN+rVV10's least direct gap is forbidden or nearly so: its Kane energy 2|p|²/m is under 0.01 eV. No transition at that point up to 3.0 eV higher has a mean Kane energy of 1 eV.", "Some polarisation reaches 1 per μm at 2.58 eV, and at 3.08 eV all of them do, a spread of 0.51 eV. The first polarisation lies at 38° from c and the last nearly perpendicular to the ac plane, 79° apart. In between, the strongest absorption falls back to 1.3 per μm, at 2.64 eV.", "Up to 10 eV, the mean ε₂, smoothed by 0.1 eV, has peaks of 1.5 at 3.8 eV, 2.7 at 5.5 eV, 2.6 at 8.1 eV and 2.0 at 9.0 eV.", "The mean index rises by 0.1517 from 656 to 486 nm, for an Abbe number of 5.7, which doesn't count, since the crystal absorbs at or near those wavelengths.", "Sunlight (AM1.5G) offers 5.8 mA/cm² above the band gap of 2.53 eV, of which a film 500 nm thick on a mirror, with no reflection at its front, absorbs 4.8. With only the radiative loss of a perfect absorber with that gap, a film's efficiency would be 9.8%. That is as uncertain as the absorption near the edge.", "The shift exceeds the gap that it corrects, so the strength of the absorption near the edge is uncertain. Where that absorption is strong, the index is uncertain too, even at long wavelengths. In a magnet one shift for all transitions is crude, and those within an ion's own shell, which colour many such crystals, are missing. r²SCAN+rVV10 misplaces the f levels of Ce, so the transitions from or to them are unreliable."]}, "run_times": {"this_property": ["HSE06 single point with band energies (24 atoms, 12 k-points, bands at 6 k-points, spin-polarised): 21 min on 32 vCPUs (Intel Xeon).", "r²SCAN+rVV10 single point with independent-particle optics, 2 runs (24 atoms, 72 k-points, spin-polarised): 3.0 min (1 k-point for the optics, 62 empty bands) and 54 min (151 empty bands, k·p interpolation between the k-points) on 16 vCPUs (Intel Xeon).", "Together these used 26 vCPU-hours."]}}